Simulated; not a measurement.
{"formula": "LaTl", "space_group": "Pm-3m", "property": "shifts of the vibrations at Γ with pressure", "method": {"name": "harmonic modes at Γ, from force constants by perturbation theory in r²SCAN, in cells with 2% less and more volume, with the shape and atoms relaxed", "program": "The DFT code, with our own scripts for the modes and their slopes", "known_error": "In our only test on a metal, Sb, the slope was nearly twice the measured one, while in 14 insulators without moments, half of 62 measured slopes, all under 10 cm⁻¹ per GPa, were met within 0.4."}, "notes": ["A Grüneisen parameter is −d ln ν/d ln V, and a slope is that times the frequency over the bulk modulus, both at zero pressure and 0 K.", "In our tests, two codes' Grüneisen parameters differed by up to 0.15 for lines above 170 cm⁻¹, and mostly by up to 0.4 for those from 90 to 150, and none under 90 was compared. For a line near 90 cm⁻¹ that pressure softens fast, they were −5.9 and −4.4.", "In our tests on 20 non-magnetic metals in r²SCAN, 1.5 times the k-points along each axis changed the highest line's Grüneisen parameter by 3% or less in 18, and by 10 and 14% in the other two.", "The k-points can move a metal's low modes far: in our tests a denser mesh raised one by half in one metal, and made a large imaginary one real in another.", "The vibrations are calculated without spin–orbit coupling, which can shift them with such heavy atoms."], "caution": "Some of these results are doubtful; see the notes after them.", "structure": {"cell": {"a": 3.977}, "sites": [["La", "1a", 0, 0, 0], ["Tl", "1b", 0.5, 0.5, 0.5]], "relaxed_in": "r²SCAN", "starting_structure": "a measured one from the Crystallography Open Database"}, "values": {"highest_mode_slope_cm-1_per_GPa": 3.6, "highest_mode_gruneisen_parameter": 2.6, "least_gruneisen_parameter_of_modes_from_50_cm-1": 2.6, "modes": [{"frequency_cm-1": 71, "symmetry": "T1u", "allowed_in": "infrared", "gruneisen_parameter": 2.6, "slope_cm-1_per_GPa": 3.6, "kinetic_energy_and_motion": "La 60%, Tl 40%"}], "bulk_modulus_GPa": 52}, "ground_state": {"method": "r²SCAN", "program": "dft", "energy_above_hull_meV_per_atom": 0, "magnetic_order": "none"}, "notes_on_the_results": {"notes": ["If it's really a metal, free electrons largely hide the infrared lines.", "A separate calculation of its harmonic spectrum, by frozen waves, found no imaginary mode at its own wavevectors."]}, "run_times": {"this_property": ["r²SCAN relaxation in a fixed cell, 3 runs (2 atoms, 3,456 k-points, 1 step): 10 to 11 s each on 4 vCPUs (Intel Xeon), summing to 32 s.", "r²SCAN DFPT Γ-point phonons with their ground state, 3 runs (2 atoms, 3,456 k-points): 17 to 52 s each on 16 vCPUs (Intel Xeon), summing to 1.9 min.", "Together these used 32 vCPU-minutes."]}}